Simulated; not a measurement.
{"formula": "NpBr3", "space_group": "Cmcm", "property": "phonon spectrum", "method": {"name": "harmonic phonons by finite displacements in r²SCAN+rVV10", "program": "The DFT code for the forces and phonopy 4.13 for the interpolation, with our own scripts for the force constants and sums"}, "notes": ["The force constants are from frozen waves at 6 distinct wavevectors, on a superlattice that is at least 8 Å across.", "Its magnetic state has less symmetry than its space group, as has any distortion that comes with it, which can split modes, and where it makes two kinds of one named point, the softer is listed.", "The LO–TO splitting is from Born charges and ε∞ found by perturbation theory with PBEsol+U, on the crystal as relaxed in PBEsol+U, with a U of 4 eV on Np, so the longitudinal modes and the highest frequency are less sure than the rest.", "The optical frequencies at Γ are without the shift of the longitudinal modes.", "The zone's boundary is listed only where a wave doubles the cell.", "The dispersion's lines are in the reciprocal axes of the conventional cell, and run from Γ up to the wave that doubles the primitive cell. A point with * is interpolated, which is least sure for the lowest branches, and can make a real mode imaginary. At ζ = 0 the longitudinal modes have their shift for that direction. On a superlattice under 10 Å across, a low mode with * can be off by half or more, as one was in our test of HfVGe. The moments make some equivalent directions unlike. Each line is only one of those, and its indices don't say which.", "A negative frequency is an imaginary one.", "Wavevectors q are in the reciprocal axes of the conventional cell. After ≡ comes the shortest equivalent one.", "The vibrations are calculated without spin–orbit coupling, which can shift them with such heavy atoms.", "We haven't tested the vibrations of any compound of Np, Pu, Am or Cm against measurement.", "The remaining notes are on the crystal's structure and ground state.", "A partly filled 5f shell has several states in r²SCAN, and a calculation can end in one that is up to 0.1 eV per atom above the lowest, with another gap and another ranking of the magnetic orders.", "The ground state's moments on neptunium are the spins alone, without the orbital moments that spin–orbit coupling brings. The real moments on neptunium, and their order, may be quite different, or they may vanish.", "r²SCAN puts the filled 5f levels of neptunium too high and the empty ones too low, so the real gap may be much wider than r²SCAN's, as it was by 1.5 to 2 eV in our tests of three dioxides.", "With spin–orbit coupling a gap in r²SCAN+rVV10 is usually too narrow, so it needn't be nearer the real one than the gap without.", "r²SCAN+rVV10 can choose the wrong magnetic order, or give one to a crystal that really has none."], "caution": "Some of these results are doubtful; see the notes after them.", "values": {"has_imaginary_modes": null, "highest_frequency_cm-1": null, "optical_frequencies_at_gamma_cm-1": null, "highest_longitudinal_frequency_at_gamma_cm-1": null, "frequencies_at_zone_boundary_cm-1": null, "dispersion_cm-1": null, "density_of_states": null, "mean_frequency_cm-1": null, "zero_point_energy_meV_per_atom": null, "vibrational_entropy_J_per_K_mol_atoms": null, "isochoric_heat_capacity_J_per_K_mol_atoms": null}, "structure": {"cell": {"a": 4.128, "b": 12.625, "c": 9.15}, "sites": [["Np", "4c", 0, 0.2415, 0.25], ["Br", "4c", 0, 0.5786, 0.25], ["Br", "8f", 0, 0.1449, 0.565]], "relaxed_in": "r²SCAN+rVV10", "starting_structure": "a calculated one from the Materials Project"}, "ground_state": {"method": "r²SCAN+rVV10", "program": "dft", "energy_above_hull_meV_per_atom": 8, "magnetic_order": "antiferromagnetic"}, "notes_on_the_results": {"notes": ["Harmonic force constants are symmetric, but those from this crystal's frozen waves depart from that by up to 1.8 eV/Å², where under 0.01 is usual. So the waves' forces are unsound, perhaps because the electrons didn't keep one state as the atoms moved, and they don't show whether the crystal would distort. None of the spectrum's numbers counts as a value.", "It isn't settled whether any mode is imaginary. The lowest calculated mode is 50i cm⁻¹ at q = (1/2, 1/2, 1/2). That mode's stiffness is within the calculation's noise of zero. It has 70% of its kinetic energy on Np and 30% on Br. Np moves furthest.", "The sums over the modes don't count as values, since they need every mode to be real, which is in doubt. With every imaginary mode, which is 2.0% of all, taken as a real one of the same size, the sums over the zone give a mean frequency of 105 cm⁻¹, a zero-point energy of 19.5 meV per atom, and at 298 K an entropy of 45.2 and a heat capacity of 24.3 J/(K·mol of atoms).", "The forces are those of its calculated antiferromagnetic order at 0 K.", "The remaining notes are on the crystal's structure and ground state.", "The crystal lies 8 meV per atom above another structure of this formula, a measured one (COD 1536873) in space group P6_3/m.", "In its magnetic order, a distortion shifts atoms by up to 0.02 Å, which is averaged out in the structure that is given."], "on_the_method": {"known_error": "This calculation's forces are unsound, so the errors that the method had in our tests don't apply to it."}}, "run_times": {"this_property": ["r²SCAN+rVV10 single point, 79 runs (spin-polarised): from 3.7 min (16 atoms, 48 k-points) to 2.6 h (32 atoms, 30 k-points) on 16 vCPUs (AMD EPYC), summing to 32 h.", "PBEsol+U single point, 4 runs (16 atoms, spin-polarised): from 18 s (12 k-points, light settings) to 94 s (24 k-points) on 4 vCPUs (AMD EPYC), summing to 3.0 min.", "PBEsol+U single point (16 atoms, 24 k-points, spin-polarised): 64 s on 16 vCPUs (AMD EPYC).", "PBEsol+U search for the lowest filling of the orbitals, 2 runs (16 atoms, 12 k-points, spin-polarised, light settings): 42 s to 5.5 min each on 4 vCPUs (AMD EPYC).", "PBEsol+U relaxation, 2 runs (16 atoms, spin-polarised): 1.8 min (80 k-points, 2 steps) and 2.9 min (24 k-points, 13 steps) on 16 vCPUs (AMD EPYC).", "PBEsol+U single point with band energies, 2 runs (16 atoms, 80 k-points, spin-polarised): 32 s (bands at 10 k-points) and 46 s (bands at 47 k-points) on 16 vCPUs (AMD EPYC).", "PBEsol+U DFPT permittivity and Born charges with their ground state (16 atoms, 40 k-points, 160-point k-mesh for the field's response in a reduced basis, spin-polarised): 5.8 min on 16 vCPUs (AMD EPYC).", "phonopy, phonon spectrum and thermal properties from given force constants (8 atoms): 2 s on 4 vCPUs (AMD EPYC).", "phonopy, phonon density of states from given force constants (8 atoms): 2 s on 4 vCPUs (AMD EPYC).", "phonopy, phonon dispersion from given force constants (8 atoms): 1 s on 4 vCPUs (AMD EPYC).", "Together these used 510 vCPU-hours."]}}